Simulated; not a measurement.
{"formula": "Gd3RuO7", "space_group": "Cmcm", "property": "band gap and magnetic moments under pressure", "method": {"name": "r²SCAN, from cells of slightly less and more volume with the shape and atoms relaxed, at 0 K", "program": "dft", "known_error": "In our tests of r²SCAN on nine mostly stiff crystals without moments, the gap's dE/d ln V was on average 1.0 eV from the measured one and its dE/dP 7 meV per GPa, though a soft crystal's error per GPa can be many times that, and those tests say nothing of a magnet's slopes."}, "notes": ["The remaining notes are on the crystal's structure and ground state.", "r²SCAN can choose the wrong magnetic order, or give one to a crystal that really has none."], "caution": "Some of these results are doubtful; see the notes after them.", "values": {"gap_slope_with_pressure_meV_per_GPa": -5.6, "gap_slope_with_log_volume_eV": 0.8, "least_direct_gap_slope_with_log_volume_eV": 0.78, "log_moment_slope_with_log_volume": 0.03, "hydrostatic_bulk_modulus_GPa": 143}, "structure": {"cell": {"a": 10.631, "b": 7.301, "c": 7.422}, "sites": [["Gd", "4a", 0, 0, 0], ["Gd", "8g", 0.2235, 0.3006, 0.25], ["Ru", "4b", 0, 0.5, 0], ["O", "4c", 0, 0.4148, 0.25], ["O", "8g", 0.1322, 0.0249, 0.25], ["O", "16h", 0.1269, 0.3123, 0.5387]], "relaxed_in": "r²SCAN", "starting_structure": "a calculated one from the Materials Project"}, "ground_state": {"method": "r²SCAN", "program": "dft", "energy_above_hull_meV_per_atom": 0, "band_gap_eV": 1.11, "magnetic_order": "antiferromagnetic"}, "notes_on_the_results": {"notes": ["With 2% less and more volume (steps of 0.02 in ln V), and the shape and atoms relaxed, in the same magnetic order, the pressure changes by +2.94 and −2.78 GPa, which is a bulk modulus of 143 GPa. Each 1% of volume changes a by 0.14%, b by 0.53% and c by 0.33%.", "The r²SCAN gap changes by −16 meV when squeezed and by +16 meV when stretched, so dE/d ln V is 0.80 eV and dE/dP is −5.6 meV per GPa.", "The least direct gap changes by −15 meV when squeezed and by +16 meV when stretched, so its dE/d ln V is 0.78 eV and its dE/dP is −5.4 meV per GPa.", "The integral of the spin density's size, which is 2.18 μB per atom, changes by −0.06% when squeezed and by +0.06% when stretched, so d ln m/d ln V is 0.03.", "A slope of under 1 eV in the volume is within the method's error, so even its sign is unsure.", "The remaining notes are on the crystal's structure and ground state.", "Without a U, the gap in r²SCAN of a compound with moments on an open d shell can be several times too narrow.", "The ground state leaves out spin–orbit coupling, which is strong on Ru, and can change or remove the moments, and with them the order and any gap."]}, "run_times": {"this_property": ["r²SCAN relaxation in a fixed cell, 6 runs (44 atoms, 72 k-points, spin-polarised): from 5.0 min to 10 min (both of those: 5 steps) on 16 vCPUs, summing to 46 min.", "r²SCAN single point with band energies, 3 runs (44 atoms, 72 k-points, bands at 34 k-points, spin-polarised): 1.9 to 3.6 min each on 16 vCPUs, summing to 8.1 min.", "Together these used 14 vCPU-hours."]}}